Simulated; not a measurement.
{"formula": "CuInP2Se6", "space_group": "P-31c", "property": "effective masses", "method": {"name": "r²SCAN+rVV10 without spin–orbit coupling or phonons, as the bare bands' conductivity masses, averaged over each edge's carriers at 300 K", "program": "The DFT code and BoltzTraP2 26.3.1"}, "notes": ["A carrier's mass is the harmonic mean over directions.", "The distance to the next band is the least at one k-point, among the states within 0.1 eV of the edge.", "Spin–orbit coupling on its heavy atoms can change the masses markedly.", "Coordinates of k are in the reciprocal axes of the conventional cell.", "The remaining notes are on the crystal's structure and ground state.", "A real form can lie above another if it is made at high pressure or temperature. DFT can also misrank two forms, as r²SCAN puts rutile above anatase, and hcp Co above bcc.", "r²SCAN+rVV10 puts Cu's and Ag's filled d levels too high, so such a compound's gap is typically 0.6 to 1.1 eV too narrow, and can close."], "caution": "Some of these results are doubtful; see the notes after them.", "values": {"electron_mass_mₑ": 0.2, "electron_masses_by_direction_mₑ": {"in the ab plane": 0.16, "along c": 0.34}, "electron_density_of_states_mass_mₑ": 0.2, "effective_density_of_conduction_states_at_300_K_per_cm3": 2.3e+18, "conduction_bottom_at": "Γ", "distance_to_the_next_conduction_band_eV": 0.59, "hole_mass_mₑ": 2.6, "hole_masses_by_direction_mₑ": {"in the ab plane": 2.9, "along c": 2.1}, "hole_density_of_states_mass_mₑ": 7.4, "effective_density_of_valence_states_at_300_K_per_cm3": 5.1e+20, "valence_top_at": "near k = (0.12, 0.12, 0.11)", "distance_to_the_next_valence_band_eV": 0.0}, "structure": {"cell": {"a": 6.369, "c": 13.322}, "sites": [["Cu", "2c", "1/3", "2/3", 0.25], ["In", "2a", 0, 0, 0.25], ["P", "4f", "1/3", "2/3", 0.6657], ["Se", "12i", 0.0064, 0.3474, 0.1225]], "relaxed_in": "r²SCAN+rVV10", "starting_structure": "a calculated one from the Materials Project"}, "ground_state": {"method": "r²SCAN+rVV10", "program": "dft", "energy_above_hull_meV_per_atom": 13, "magnetic_order": "none"}, "notes_on_the_results": {"notes": ["The valence band comes within 0.02 eV of its top at Γ too.", "The gap of these bands, 0.53 eV, is well under HSE06's with spin–orbit coupling, 1.25, so a light band's mass is probably too light.", "The remaining notes are on the crystal's structure and ground state.", "The crystal lies 13 meV per atom above another structure of this formula, one from our own calculations in space group P31c."], "on_the_method": {"known_error": "These bands' gap is far from HSE06's, which our tests don't cover, and a light band's mass can then be off by a factor of two or more."}}, "run_times": {"this_property": ["r²SCAN+rVV10 single point with band energies, 6 runs (20 atoms, 75 k-points): from 12 s (bands at 24 k-points) to 61 s (bands at 320 k-points) on 16 vCPUs (AMD EPYC), summing to 3.3 min.", "r²SCAN+rVV10 single point with band energies (20 atoms, 75 k-points, bands at 1 k-point): 17 s on 4 vCPUs (AMD EPYC).", "BoltzTraP2, band interpolation and Boltzmann transport (20 atoms, 6 bands, 423 irreducible k-points): 10 s on 4 vCPUs (Intel Xeon).", "Together these used 54 vCPU-minutes."]}}